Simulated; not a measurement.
{"formula": "EuBr2", "space_group": "P4/n", "property": "relaxed structure and formation energy", "method": {"name": "r²SCAN+rVV10", "program": "dft"}, "notes": ["A learned potential took the relaxation's first steps, and DFT finished it. No distortion of lower symmetry was looked for, except any that an order of spins or orbitals brings, so the crystal may be unstable against one.", "The hull is built from a list of measured and predicted phases of these elements, in the same method. Most of those were relaxed by a learned potential and then loosely by DFT, which in a few left the potential's cell as it was.", "A label such as Eu1 counts that element's sites, in the structure's order.", "r²SCAN can make the volume of a compound of divalent Eu 5% too small.", "Going by its formulas, the lowest mixture of competing phases holds more trivalent Eu than the crystal does. r²SCAN binds that ion too weakly, and so puts the crystal too low against that mixture, by up to about 40 meV per atom.", "r²SCAN+rVV10 can choose the wrong magnetic order, or give one to a crystal that really has none."], "structure": {"origin_choice": 2, "cell": {"a": 11.449, "c": 6.991}, "sites": [["Eu", "2c", 0.25, 0.25, 0.1365], ["Eu", "8g", 0.0896, 0.5993, 0.2494], ["Br", "2a", 0.25, 0.75, 0], ["Br", "2b", 0.25, 0.75, 0.5], ["Br", "8g", 0.0392, 0.3415, 0.3723], ["Br", "8g", 0.0417, 0.1618, 0.8896]], "relaxed_in": "r²SCAN+rVV10", "before_relaxation": {"source": "a calculated one from the Materials Project", "space_group": "P4/n", "origin_choice": 2, "cell": {"a": 11.547, "c": 7.122}, "sites": [["Eu", "2c", 0.25, 0.25, 0.1485], ["Eu", "8g", 0.0867, 0.6027, 0.2485], ["Br", "2a", 0.25, 0.75, 0], ["Br", "2b", 0.25, 0.75, 0.5], ["Br", "8g", 0.0404, 0.3467, 0.377], ["Br", "8g", 0.0427, 0.1612, 0.9006]]}}, "values": {"formation_energy_eV_per_atom": -2.329, "energy_above_hull_meV_per_atom": 0, "cohesive_energy_eV_per_atom": 4.12, "band_gap_eV": 1.22, "gap_is_direct": true, "least_direct_gap_eV": 1.22, "density_g_per_cm3": 5.65, "volume_Å3_per_atom": 30.55, "magnetic_order": "ferromagnetic", "kind_of_order_is_decided_in_this_method": true, "net_moment_μB_per_formula_unit": 7.0, "dimensions_of_bonding": 3, "is_polar": false, "nearest_neighbours_Å": {"Eu–Br": 3.06}, "neighbours": {"Eu1": "8 Br at 3.11 Å [EuBr₈ square antiprism]", "Eu2": "8 Br at 3.06 to 3.40 Å", "Br1": "4 Eu at 3.06 Å", "Br2": "4 Eu at 3.07 Å", "Br3": "4 Eu at 3.10 to 3.40 Å", "Br4": "4 Eu (1 at 3.10, 2 at 3.11 and 1 at 3.27 Å)"}, "lowest_mixture_of_other_formulas": [{"formula": "Eu2Br5", "space_group": "P2_1/m", "share_of_atoms": 0.518, "formation_energy_eV_per_atom": -2.128, "structure_is_by_analogy": true}, {"formula": "Eu5Br8", "space_group": "C2/m", "share_of_atoms": 0.481, "formation_energy_eV_per_atom": -2.038, "structure_is_by_analogy": true}], "energy_above_that_mixture_meV_per_atom": -244}, "measured": ["Measured: density 5.44 g/cm³.", "Measured: formation enthalpy -745 kJ/mol (tetragonal)."], "notes_on_the_results": {"notes": ["Through its 8 Br, Eu1 shares faces with 4 Eu, edges with 4 Eu, and corners with 4 Eu. Through its 8 Br, Eu2 shares a face with 1 Eu, edges with 8 Eu, and corners with 5 Eu.", "The formation energy is relative to distorted bcc Eu (antiferromagnetic in r²SCAN+rVV10) and solid Br₂.", "Another structure of this formula, one built by analogy with a form of YbBr₂, in space group Pbca, lies 9 meV per atom above the crystal.", "The relaxed crystal is itself among the listed phases, one from the Materials Project, and the Materials Project or the COD lists a sample in its space group.", "The band gap is direct, at Z. Both edges of the gap belong to the majority spin. The valence bands are as high at Γ, to within 0.01 eV. r²SCAN puts europium's filled 4f states too high, so the real gap may be much wider than r²SCAN's."], "on_the_method": {"known_error": "On compounds with a large volume per atom in our tests, it missed measured formation enthalpies by 0.06 eV per atom and volumes by 1.7% on average. Its competing phases and elements may have used any of our builds. Put on one zero, their energies agreed within 0.13 meV per atom in nine of ten, but about one magnetic run in fifty ended in another state."}}, "run_times": {"relaxation_and_ground_state": ["The learned potential PET-OMat, first guess at the structure, which DFT may not use (30 atoms): 8 s on 4 vCPUs (AMD EPYC).", "r²SCAN+rVV10 single point, 72 runs (spin-polarised): from 13 s (30 atoms, 12 k-points, light settings) to 73 s (30 atoms, 72 k-points) on 16 vCPUs (AMD EPYC), summing to 27 min.", "r²SCAN+rVV10 relaxation (30 atoms, 12 k-points, spin-polarised, 5 steps): 38 s on 16 vCPUs (AMD EPYC).", "r²SCAN+rVV10 single point with band energies, 3 runs (30 atoms, 72 k-points, spin-polarised): from 64 s (bands at 13 k-points) to 85 s (bands at 34 k-points) on 16 vCPUs (AMD EPYC), summing to 3.8 min.", "Together these used 8.4 vCPU-hours."]}}